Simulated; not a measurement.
{"material": "amorphous Zr₀.₇Y₀.₃O₁.₈₅ on Ge", "family": "amorphous insulators on silicon, germanium and other cubic channels", "design": {"channel": "Ge", "host": "Zr", "guest": "Y", "share": 0.3, "nitrogen": 0}, "what": "one cell of amorphous Zr₀.₇Y₀.₃O₁.₈₅", "formula": "Y10Zr24O63", "method": "Quenched from the melt with the learned potential PET-MAD, which also gave the vibrations, and relaxed with its cell in r²SCAN (our DFT code). The gap with vibrations is from one snapshot, so its difference from the gap at rest is noisy. A gap is at Γ. It passes over one filled level for every 20 anions, and up to as many empty ones that are spread over fewer than ten atoms. The optical permittivity is from r²SCAN in VASP.", "check_against_measurements": {"summary": "This method failed its check, against internal photoemission from one group on 12 channels and photoemission from seven groups on silicon. Between channels, a change in the insulator's conduction edge over the channel's valence edge was 0.68 eV off (root mean square), where 0.5 was allowed and predicting no change gives 0.70. A change of insulator was 0.69 eV off for electrons, against 0.64, and 0.87 for holes, against 0.92. Without silica, both were about twice as far off as predicting no change. Against internal photoemission, the conduction edges of insulators other than silica lay 0.5 eV too low on silicon, on average, and 0.5 eV too high on germanium. Barriers for holes were 0.7 eV too high on average, and Al₂O₃'s and HfO₂'s on silicon 0.9 to 2.3 eV too high. Nine of the alloy channels weren't compared, SiGe among them. The channel's gap, which the barrier for electrons subtracts, is unchecked, as are the density, the permittivity and the bonds.", "properties": {}}, "caveats": ["By our own rule, a cell is partly crystallised if its cations' strongest Bragg peak is over half a perfect crystal's. Glassy ones have 0.15 to 0.4 of it, and some lie between.", "The hybrid's gaps of these glasses can miss those of real films by about 2 eV either way. Silica's is 9.9 eV against a measured 8.9 (Afanas'ev and Stesmans, 2000)."], "quench_ps": 14.1, "partly_crystallised": false, "density_g_cm3": 5.196, "optical_permittivity_zz": 4.182, "gap_ev": {"r2scan": 4.422, "hse06": 5.502, "dielectric_dependent_pbe0": 6.166, "dielectric_dependent_pbe0_with_vibrations": 5.651}, "cations": {"Y": {"anions_around": 6.8, "median_bond_angstrom": 2.31}, "Zr": {"anions_around": 6.417, "median_bond_angstrom": 2.114}}, "largest_force_left_ev_angstrom": 0.039, "structure_from_learned_potential": {"lattice_angstrom": [[10.983, 0.0, 0.0], [0.0, 10.983, 0.0], [0.0, 0.0, 10.983]], "sites_fractional": [["O", 0.5741, 0.7206, 0.374], ["Y", 0.6928, 0.1738, 0.6464], ["Y", 0.772, 0.0312, 0.9076], ["Y", 0.3845, 0.3547, 0.2056], ["O", 0.8808, 0.4078, 0.8486], ["O", 0.8526, 0.6157, 0.7375], ["O", 0.6728, 0.2065, 0.0173], ["Zr", 0.9264, 0.6828, 0.4334], ["O", 0.8733, 0.879, 0.8162], ["Zr", 0.907, 0.0318, 0.4664], ["O", 0.1267, 0.6032, 0.8174], ["O", 0.8262, 0.2011, 0.4733], ["Y", 0.4599, 0.9683, 0.7109], ["O", 0.572, 0.4286, 0.2464], ["O", 0.1625, 0.8519, 0.8806], ["O", 0.3974, 0.4957, 0.4632], ["O", 0.066, 0.0758, 0.5526], ["Zr", 0.6485, 0.3102, 0.3604], ["O", 0.2441, 0.4728, 0.2743], ["O", 0.3296, 0.1732, 0.5893], ["O", 0.8371, 0.7171, 0.2667], ["Y", 0.4405, 0.8117, 0.241], ["O", 0.0719, 0.3628, 0.4069], ["Zr", 0.2154, 0.525, 0.4498], ["O", 0.015, 0.3175, 0.6461], ["Zr", 0.5134, 0.6362, 0.9489], ["Zr", 0.8454, 0.2564, 0.1186], ["O", 0.6292, 0.4817, 0.9428], ["O", 0.4076, 0.8737, 0.4948], ["Zr", 0.1669, 0.239, 0.5352], ["O", 0.8966, 0.4248, 0.142], ["O", 0.3629, 0.3252, 0.8476], ["O", 0.0358, 0.8236, 0.144], ["O", 0.2623, 0.713, 0.344], ["Zr", 0.2544, 0.1975, 0.9331], ["Zr", 0.2417, 0.4796, 0.9415], ["O", 0.7457, 0.9687, 0.0993], ["O", 0.783, 0.3895, 0.6318], ["O", 0.5691, 0.0431, 0.5464], ["Zr", 0.6414, 0.89, 0.4666], ["O", 0.9173, 0.1599, 0.9829], ["O", 0.9983, 0.5487, 0.5501], ["O", 0.5564, 0.53, 0.6652], ["Zr", 0.873, 0.8884, 0.2025], ["Zr", 0.9011, 0.3753, 0.4975], ["Zr", 0.0762, 0.4105, 0.2058], ["Zr", 0.9721, 0.2466, 0.8269], ["O", 0.5638, 0.2802, 0.5148], ["O", 0.2189, 0.8893, 0.6581], ["Zr", 0.3106, 0.9181, 0.9831], ["O", 0.2634, 0.6727, 0.5815], ["O", 0.2304, 0.4036, 0.5933], ["O", 0.5572, 0.6909, 0.1161], ["O", 0.3582, 0.5912, 0.8428], ["O", 0.733, 0.1899, 0.2467], ["Zr", 0.7051, 0.4915, 0.7677], ["Zr", 0.5321, 0.3216, 0.9434], ["O", 0.5505, 0.9695, 0.309], ["O", 0.0272, 0.8271, 0.4709], ["O", 0.7778, 0.7236, 0.5278], ["O", 0.4155, 0.4699, 0.0338], ["O", 0.7949, 0.9534, 0.5872], ["O", 0.4066, 0.8148, 0.8493], ["Y", 0.0498, 0.9641, 0.7462], ["Zr", 0.0009, 0.5026, 0.7374], ["Zr", 0.1516, 0.6954, 0.1843], ["O", 0.6197, 0.0432, 0.7912], ["O", 0.1192, 0.1274, 0.8254], ["O", 0.2112, 0.0607, 0.0695], ["O", 0.7793, 0.4549, 0.3802], ["O", 0.437, 0.2086, 0.0594], ["O", 0.5989, 0.3115, 0.772], ["O", 0.3542, 0.0572, 0.8659], ["O", 0.5, 0.2023, 0.2854], ["O", 0.4632, 0.9541, 0.0902], ["O", 0.5877, 0.8131, 0.6377], ["Zr", 0.5751, 0.0893, 0.1515], ["Y", 0.6776, 0.5962, 0.2487], ["Y", 0.4308, 0.3679, 0.6365], ["Zr", 0.1464, 0.0933, 0.2374], ["O", 0.7869, 0.9337, 0.3585], ["O", 0.3019, 0.7623, 0.0961], ["O", 0.651, 0.6875, 0.8379], ["O", 0.243, 0.2053, 0.3512], ["O", 0.0169, 0.2315, 0.2012], ["O", 0.2135, 0.3245, 0.0804], ["Zr", 0.2509, 0.7327, 0.7687], ["Y", 0.4748, 0.6613, 0.5407], ["O", 0.2525, 0.9659, 0.332], ["Y", 0.4133, 0.0872, 0.423], ["O", 0.8668, 0.1255, 0.7467], ["Zr", 0.2249, 0.8446, 0.4764], ["Zr", 0.7604, 0.7791, 0.7111], ["O", 0.1235, 0.3648, 0.8606], ["O", 0.1285, 0.5514, 0.0727], ["O", 0.0506, 0.5901, 0.3137], ["O", 0.9885, 0.0147, 0.2916]]}, "structure_after_r2scan": {"lattice_angstrom": [[10.763, 0.358, -0.089], [0.358, 11.172, -0.203], [-0.089, -0.203, 10.877]], "sites_fractional": [["O", 0.6294, 0.7099, 0.3735], ["Y", 0.6789, 0.1443, 0.6549], ["Y", 0.799, 0.027, 0.9277], ["Y", 0.3656, 0.3618, 0.2197], ["O", 0.8318, 0.397, 0.807], ["O", 0.8452, 0.6319, 0.7948], ["O", 0.6595, 0.1553, 0.0319], ["Zr", 0.941, 0.7545, 0.4608], ["O", 0.8971, 0.8824, 0.8114], ["Zr", 0.8578, 0.0755, 0.3938], ["O", 0.1221, 0.6083, 0.8064], ["O", 0.7754, 0.2419, 0.5018], ["Y", 0.4572, 0.9327, 0.7425], ["O", 0.6336, 0.3694, 0.1346], ["O", 0.1586, 0.8516, 0.8677], ["O", 0.4928, 0.4514, 0.3675], ["O", 0.0208, 0.1511, 0.4457], ["Zr", 0.6151, 0.3089, 0.3861], ["O", 0.2147, 0.4996, 0.2827], ["O", 0.2941, 0.175, 0.5964], ["O", 0.8997, 0.6777, 0.2674], ["Y", 0.488, 0.8014, 0.2409], ["O", 0.0422, 0.4176, 0.3959], ["Zr", 0.1745, 0.5495, 0.464], ["O", 0.0107, 0.3361, 0.6327], ["Zr", 0.4878, 0.6325, 0.9635], ["Zr", 0.805, 0.2765, 0.1361], ["O", 0.5861, 0.4716, 0.9081], ["O", 0.4316, 0.8679, 0.4518], ["Zr", 0.1569, 0.2623, 0.5152], ["O", 0.8802, 0.4445, 0.1281], ["O", 0.3361, 0.3189, 0.8669], ["O", 0.1127, 0.8232, 0.1356], ["O", 0.3471, 0.6964, 0.3325], ["Zr", 0.2532, 0.1799, 0.9518], ["Zr", 0.2234, 0.4778, 0.9354], ["O", 0.798, 0.8975, 0.0726], ["O", 0.806, 0.5019, 0.6006], ["O", 0.5375, 0.0206, 0.589], ["Zr", 0.6422, 0.8774, 0.4836], ["O", 0.8915, 0.2014, 0.9859], ["O", 0.0213, 0.6022, 0.563], ["O", 0.5462, 0.496, 0.6397], ["Zr", 0.9253, 0.8431, 0.1852], ["Zr", 0.8815, 0.3833, 0.4895], ["Zr", 0.0559, 0.415, 0.1936], ["Zr", 0.9563, 0.2557, 0.8259], ["O", 0.5315, 0.249, 0.5338], ["O", 0.2679, 0.8815, 0.6554], ["Zr", 0.2769, 0.898, 0.0062], ["O", 0.2902, 0.6616, 0.5707], ["O", 0.2525, 0.4155, 0.5611], ["O", 0.5898, 0.6682, 0.1161], ["O", 0.3507, 0.5662, 0.8332], ["O", 0.7359, 0.1674, 0.272], ["Zr", 0.6884, 0.5188, 0.7635], ["Zr", 0.5326, 0.3126, 0.9705], ["O", 0.583, 0.9729, 0.3181], ["O", 0.0494, 0.8765, 0.5401], ["O", 0.8004, 0.7779, 0.5763], ["O", 0.3898, 0.4752, 0.0553], ["O", 0.7658, 0.0096, 0.5292], ["O", 0.3956, 0.7884, 0.8702], ["Y", 0.0512, 0.9655, 0.7292], ["Zr", 0.9792, 0.5168, 0.7352], ["Zr", 0.2092, 0.6737, 0.1961], ["O", 0.6532, 0.958, 0.8086], ["O", 0.1144, 0.1379, 0.8297], ["O", 0.195, 0.0614, 0.0866], ["O", 0.7607, 0.4185, 0.3469], ["O", 0.4202, 0.2084, 0.0728], ["O", 0.5706, 0.2518, 0.7972], ["O", 0.3456, 0.029, 0.8929], ["O", 0.4874, 0.203, 0.297], ["O", 0.4454, 0.9512, 0.1115], ["O", 0.5767, 0.7813, 0.6311], ["Zr", 0.5547, 0.0828, 0.1635], ["Y", 0.7317, 0.5717, 0.2236], ["Y", 0.4193, 0.3486, 0.6769], ["Zr", 0.1244, 0.1059, 0.2562], ["O", 0.8441, 0.885, 0.3577], ["O", 0.3425, 0.7338, 0.0862], ["O", 0.6235, 0.6821, 0.846], ["O", 0.2355, 0.2356, 0.3411], ["O", 0.9877, 0.2508, 0.2181], ["O", 0.1882, 0.3259, 0.0824], ["Zr", 0.2559, 0.7178, 0.7606], ["Y", 0.4946, 0.6267, 0.4943], ["O", 0.2318, 0.9895, 0.3645], ["Y", 0.4111, 0.0866, 0.4442], ["O", 0.8725, 0.1165, 0.7471], ["Zr", 0.2477, 0.8374, 0.4689], ["Zr", 0.747, 0.7929, 0.756], ["O", 0.0756, 0.3954, 0.8598], ["O", 0.121, 0.5597, 0.0766], ["O", 0.1205, 0.7179, 0.3734], ["O", 0.9689, 0.0154, 0.2412]]}, "run_times": ["r²SCAN and HSE06 on the channel's crystal in our DFT code (8 atoms): 44 s on 16 vCPUs (Intel Xeon).", "melt, quench and vibrations of the glass with PET-MAD, 6 runs (97 atoms): 1,928 to 1,986 s each on 4 vCPUs (AMD EPYC).", "r²SCAN relaxation of the glass in our DFT code, 6 runs (97 atoms): 87 to 364 s each on 16 vCPUs (AMD EPYC, Intel Xeon).", "levels of the glass in our DFT code, once with HSE06 and twice with dielectric-dependent PBE0, 6 runs (97 atoms): 186 to 723 s each on 16 vCPUs (AMD EPYC, Intel Xeon).", "melt and quench of the insulator on the channel with PET-MAD, 10 runs (218 atoms): 545 to 1,784 s each on 16 vCPUs (AMD EPYC, Intel Xeon).", "r²SCAN relaxation of the stack in our DFT code, 10 runs (218 atoms): 170 to 434 s each on 16 vCPUs (AMD EPYC, Intel Xeon)."]}